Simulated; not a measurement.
{"material": "amorphous SiO₂/largely crystalline HfO₂ with an oxide layer of 50% Be and 50% Tm", "family": "dipole layers between amorphous silica and largely crystalline hafnia", "design": {"dopant": "Be", "codopant": "Tm", "share": 50}, "added_cations_1e14_per_cm2": {"Be": 3.63, "Tm": 3.63}, "method": "Learned potentials made this structure. NEP89 quenched the two films, and PET-MAD relaxed them, and then, with every mass set to 25 u, melted the middle of the stack at 5000 K, held it at 3200 K for 4.5 ps, cooled it to 1400 K in 9 ps and then to 100 K, and relaxed it. r²SCAN in our DFT code at 500 eV (PAW, Γ point, dipole correction) then relaxed it for up to 12 steps, towards 0.12 eV/Å. Atoms tagged 0 stayed where the potentials put them, and those tagged 2 moved as one body. The undoped stacks' and crystalline oxides' values were calculated beforehand in our DFT code, with the same PAW files. A threshold shift is the vacuum step of a blank, which is the same stack with a layer of HfO₂, less this stack's. The learned potential is poor for open 4f shells, so it melted Lu in place of Tm, and only the DFT relaxation tells the two apart. There Tm is trivalent, with its 4f electrons held in the core, so their levels are left out of the gap.", "check_against_measurements": "This method missed its check: for six elements, differences between mean shifts were 0.32 V off, where 0.25 was allowed and predicting no change gives 0.44. That supports a large change's direction, and not its size. The other quantities are unchecked. No measured shift was compared for Be. No measured shift was compared for Tm.", "limits": "There is no silicon channel, gate metal or fixed charge, and the layer was put at the interface by hand. The potentials have no explicit long-range electrostatics. PET-MAD's energies favour large dipoles more than r²SCAN's do, so it probably exaggerates differences between layers. The slab's free faces can set its gap. The melt's height is fixed by an assumed volume for each oxide, which the added thickness mostly repeats.", "note": "This is one small glass. Its step scatters from glass to glass by 0.6 to 1.2 V, depending on the layer, so only the mean of many is a prediction. A state's shares are as our DFT code divides it among the atoms, and another division would give other shares.", "caution": "Some of these results are doubtful; see the notes after them.", "zero_of_the_shifts": "The blank only adds HfO₂ to HfO₂, which should shift nothing, yet its vacuum step lies 0.26 ± 0.05 V from that of the stack with no layer, for an unknown cause. So the zero of these shifts is unsure by about that much, and those from the blank were mostly more negative than the measured ones. This layer's mean shift is negative from the blank and positive from the stack with no layer, so the calculation doesn't show which way it moves a threshold.", "threshold_shift_of_all_cells_V": {"mean": -0.06, "standard_error": 0.083, "cells": 127, "mean_from_the_stack_with_no_layer": 0.203}, "r2SCAN": {"vacuum_step_hafnia_less_silica_eV": -0.81, "slab_gap_eV": 4.442, "highest_filled_state_shares": {"Si": 0.0, "O": 0.95, "Hf": 0.05, "Be": 0.0, "Tm": 0.0}, "lowest_empty_state_shares": {"Si": 0.39, "O": 0.57, "Hf": 0.01, "Be": 0.0, "Tm": 0.03}, "threshold_shift_V": -0.718, "largest_force_left_eV_per_angstrom": 0.031, "dopants": {"Be": {"effective_coordination_number": 3.32, "oxygen_bond_angstrom": 1.602, "share_of_its_oxygens_on_Si": 0.31, "share_of_its_oxygens_on_Hf": 0.85}, "Tm": {"effective_coordination_number": 4.67, "oxygen_bond_angstrom": 2.179, "share_of_its_oxygens_on_Si": 0.69, "share_of_its_oxygens_on_Hf": 0.38}}, "Si_O_Si_bridges": 38, "oxygens_on_one_Si": 19, "O_O_bonds": 0}, "structure_from_the_learned_potentials": {"cell_angstrom": [10.5, 10.5, 28.0], "elements": "Si O O O O O O O O O Si O Si O O Si Si Si O O O O Si O O O O O Si O O Si O O O Si Si O O O O O O O O Si O Si O O Si Si Si O Si Si Si Si O O Si O O Si O O O Si O O Si O O O Hf Hf Hf O O Hf Hf O O O O Hf O O O Hf O O Hf O O O Hf O O Hf Hf Hf O Hf O O O O Hf O Hf O O O Hf Hf O O O O Hf O Hf O Hf O O O O Hf O O O O O O O Hf O O O O Hf Hf O Be O Tm O Tm Be O O O Tm Be O Tm O Be O O", "tags": "101111111000101100001001001001001111110001001000101111111000110011000111211211111111222211121212121221211221222221112122212122121222112111211222111111111111111111", "positions_angstrom": [[9.464, 3.789, 15.764], [1.604, 3.578, 8.472], [8.945, 1.75, 9.286], [10.345, 3.35, 10.63], [6.552, 4.105, 17.458], [8.119, 9.691, 9.601], [1.122, 7.603, 17.375], [5.718, 4.816, 10.344], [6.799, 0.628, 14.739], [5.848, 6.997, 8.834], [1.526, 3.075, 6.938], [8.261, 9.441, 5.207], [9.061, 2.396, 10.752], [1.726, 1.472, 6.873], [6.742, 8.567, 11.592], [1.433, 6.673, 13.412], [8.939, 3.014, 5.854], [4.393, 4.19, 6.88], [9.164, 0.213, 7.33], [5.529, 4.785, 5.822], [4.154, 5.362, 14.654], [5.599, 0.946, 6.036], [9.341, 0.075, 5.713], [0.771, 10.454, 12.904], [7.541, 5.536, 7.392], [2.897, 3.779, 6.275], [2.63, 2.117, 14.203], [0.413, 10.182, 5.451], [8.28, 0.438, 8.651], [1.983, 7.255, 12.01], [4.138, 5.215, 8.113], [7.196, 8.347, 5.84], [1.545, 5.19, 10.436], [6.408, 5.972, 15.779], [9.312, 8.91, 11.715], [10.259, 10.268, 11.684], [1.442, 9.211, 9.308], [6.911, 5.146, 12.829], [1.435, 9.415, 7.691], [3.192, 10.084, 5.803], [8.231, 4.339, 5.15], [0.438, 10.142, 10.16], [5.116, 2.912, 7.576], [6.744, 0.899, 8.366], [8.229, 7.136, 9.73], [7.1, 5.345, 5.832], [7.702, 2.66, 6.877], [7.386, 6.855, 8.335], [2.901, 9.609, 9.96], [7.171, 6.848, 5.152], [1.369, 3.622, 10.107], [4.86, 5.857, 9.421], [5.203, 1.034, 15.026], [8.017, 3.238, 15.173], [4.208, 10.387, 9.563], [8.074, 8.501, 10.7], [3.816, 6.938, 15.134], [1.708, 10.411, 6.434], [7.702, 8.119, 7.369], [9.097, 1.572, 5.062], [6.44, 4.118, 11.64], [7.712, 3.221, 11.155], [4.488, 10.1, 8.032], [6.295, 1.896, 7.174], [1.318, 7.627, 9.529], [4.822, 0.775, 10.654], [5.653, 8.899, 5.857], [4.717, 10.113, 6.423], [10.487, 3.394, 6.364], [2.414, 2.69, 10.87], [2.138, 6.647, 10.541], [3.731, 6.634, 10.246], [4.734, 5.914, 22.938], [9.518, 3.714, 17.451], [5.271, 5.748, 17.629], [6.173, 9.417, 21.411], [10.495, 9.496, 17.554], [1.518, 4.592, 17.094], [9.141, 7.623, 17.152], [8.006, 0.754, 18.86], [2.596, 7.525, 18.74], [4.575, 0.333, 13.704], [6.41, 2.351, 19.326], [6.458, 5.98, 19.271], [2.292, 5.916, 22.887], [0.922, 2.416, 21.406], [9.984, 9.415, 22.938], [5.058, 0.666, 21.12], [1.2, 5.849, 19.298], [5.32, 2.415, 17.563], [6.437, 9.504, 19.235], [10.307, 7.666, 21.124], [6.089, 4.476, 14.498], [5.059, 7.664, 21.125], [2.398, 7.396, 14.542], [10.308, 4.166, 21.122], [9.344, 7.735, 15.102], [2.292, 2.416, 22.879], [3.744, 5.874, 19.061], [8.838, 4.164, 22.515], [6.175, 2.415, 21.416], [7.924, 4.076, 18.91], [9.984, 5.915, 22.938], [7.777, 7.701, 18.788], [3.838, 9.227, 18.568], [5.058, 4.164, 21.124], [2.334, 0.663, 20.924], [8.947, 9.369, 18.954], [0.923, 5.916, 21.412], [2.292, 9.419, 22.885], [3.586, 4.163, 22.512], [7.543, 2.418, 22.894], [7.586, 4.161, 20.931], [7.214, 1.452, 17.119], [2.566, 4.071, 18.749], [10.476, 5.891, 17.614], [7.586, 0.671, 20.931], [1.152, 2.459, 19.116], [7.585, 7.665, 20.93], [4.733, 9.414, 22.935], [3.586, 0.664, 22.51], [8.939, 5.878, 18.945], [6.172, 5.914, 21.414], [7.499, 8.216, 14.765], [3.587, 7.664, 22.513], [7.543, 9.419, 22.885], [3.696, 2.163, 18.805], [2.336, 4.167, 20.926], [1.284, 9.414, 19.261], [8.837, 7.665, 22.514], [9.986, 2.414, 22.935], [10.307, 0.665, 21.12], [9.793, 0.906, 17.759], [4.644, 0.704, 16.525], [4.733, 2.413, 22.938], [5.025, 7.957, 14.73], [1.684, 0.23, 16.964], [2.626, 0.454, 18.688], [7.543, 5.916, 22.887], [6.166, 7.886, 17.387], [8.984, 2.442, 19.464], [2.335, 7.665, 20.929], [0.923, 9.416, 21.41], [8.838, 0.665, 22.514], [10.17, 9.504, 15.529], [10.2, 2.315, 18.418], [9.288, 1.112, 11.735], [6.199, 9.306, 13.447], [0.169, 2.844, 15.223], [3.703, 1.922, 12.295], [6.338, 7.556, 15.665], [4.06, 4.065, 17.247], [1.523, 5.094, 13.581], [9.65, 5.442, 15.663], [1.024, 0.827, 14.821], [5.36, 9.016, 18.241], [5.342, 3.287, 12.544], [2.28, 3.985, 15.099], [3.732, 6.932, 16.77], [7.486, 1.752, 15.622], [5.364, 2.684, 15.254], [10.441, 7.22, 13.617]]}, "structure_after_r2SCAN": {"cell_angstrom": [10.5, 10.5, 28.0], "elements": "Si O O O O O O O O O Si O Si O O Si Si Si O O O O Si O O O O O Si O O Si O O O Si Si O O O O O O O O Si O Si O O Si Si Si O Si Si Si Si O O Si O O Si O O O Si O O Si O O O Hf Hf Hf O O Hf Hf O O O O Hf O O O Hf O O Hf O O O Hf O O Hf Hf Hf O Hf O O O O Hf O Hf O O O Hf Hf O O O O Hf O Hf O Hf O O O O Hf O O O O O O O Hf O O O O Hf Hf O Be O Tm O Tm Be O O O Tm Be O Tm O Be O O", "tags": "101111111000101100001001001001001111110001001000101111111000110011000111211211111111222211121212121221211221222221112122212122121222112111211222111111111111111111", "positions_angstrom": [[9.457, 3.523, 15.57], [1.604, 3.578, 8.472], [9.001, 1.719, 9.277], [10.408, 3.294, 10.662], [6.576, 3.825, 17.255], [8.114, 9.676, 9.587], [1.142, 7.311, 17.197], [5.77, 4.745, 10.272], [6.789, 0.378, 14.555], [5.848, 6.997, 8.834], [1.526, 3.075, 6.938], [8.261, 9.441, 5.207], [9.127, 2.333, 10.752], [1.726, 1.472, 6.873], [6.669, 8.408, 11.421], [1.404, 6.454, 13.279], [8.939, 3.014, 5.854], [4.393, 4.19, 6.88], [9.164, 0.213, 7.33], [5.529, 4.785, 5.822], [4.142, 5.115, 14.52], [5.599, 0.946, 6.036], [9.341, 0.075, 5.713], [0.824, 10.242, 12.797], [7.541, 5.536, 7.392], [2.897, 3.779, 6.275], [2.619, 1.886, 14.08], [0.413, 10.182, 5.451], [8.28, 0.438, 8.651], [1.986, 7.192, 11.959], [4.138, 5.215, 8.113], [7.196, 8.347, 5.84], [1.679, 5.085, 10.452], [6.413, 5.722, 15.617], [9.222, 8.852, 11.726], [10.247, 10.146, 11.637], [1.449, 9.112, 9.279], [6.909, 5.012, 12.772], [1.435, 9.415, 7.691], [3.192, 10.084, 5.803], [8.231, 4.339, 5.15], [0.387, 9.978, 10.114], [5.116, 2.912, 7.576], [6.744, 0.899, 8.366], [8.286, 7.095, 9.685], [7.1, 5.345, 5.832], [7.702, 2.66, 6.877], [7.386, 6.855, 8.335], [2.886, 9.557, 9.957], [7.171, 6.848, 5.152], [1.422, 3.537, 10.103], [4.897, 5.825, 9.414], [5.2, 0.763, 14.9], [8.013, 2.96, 14.982], [4.231, 10.265, 9.575], [8.057, 8.447, 10.637], [3.787, 6.674, 15.006], [1.708, 10.411, 6.434], [7.702, 8.119, 7.369], [9.097, 1.572, 5.062], [6.466, 4.01, 11.561], [7.758, 3.132, 11.115], [4.488, 10.1, 8.032], [6.295, 1.896, 7.174], [1.404, 7.513, 9.44], [4.916, 0.564, 10.692], [5.653, 8.899, 5.857], [4.717, 10.113, 6.423], [10.487, 3.394, 6.364], [2.455, 2.512, 10.758], [2.201, 6.569, 10.506], [3.804, 6.601, 10.282], [4.799, 5.605, 22.735], [9.526, 3.42, 17.247], [5.293, 5.459, 17.468], [6.238, 9.108, 21.208], [10.539, 9.19, 17.368], [1.533, 4.312, 16.909], [9.155, 7.326, 16.96], [8.064, 0.454, 18.657], [2.641, 7.225, 18.543], [4.521, 0.082, 13.602], [6.464, 2.058, 19.126], [6.511, 5.683, 19.072], [2.358, 5.607, 22.684], [0.988, 2.107, 21.203], [10.05, 9.107, 22.735], [5.123, 0.358, 20.917], [1.241, 5.544, 19.097], [5.348, 2.135, 17.401], [6.492, 9.216, 19.038], [10.372, 7.357, 20.92], [6.091, 4.21, 14.382], [5.124, 7.356, 20.922], [2.333, 7.104, 14.482], [10.374, 3.858, 20.919], [9.292, 7.473, 14.921], [2.358, 2.107, 22.676], [3.786, 5.577, 18.904], [8.904, 3.855, 22.312], [6.241, 2.107, 21.213], [7.968, 3.771, 18.704], [10.05, 5.606, 22.735], [7.816, 7.408, 18.59], [3.895, 8.922, 18.399], [5.124, 3.856, 20.921], [2.399, 0.354, 20.721], [9.003, 9.066, 18.763], [0.989, 5.608, 21.209], [2.358, 9.11, 22.682], [3.652, 3.854, 22.309], [7.609, 2.11, 22.691], [7.652, 3.852, 20.728], [7.266, 1.174, 16.928], [2.588, 3.779, 18.558], [10.5, 5.612, 17.426], [7.651, 0.362, 20.728], [1.183, 2.171, 18.916], [7.65, 7.356, 20.727], [4.799, 9.106, 22.732], [3.652, 0.355, 22.307], [8.979, 5.579, 18.755], [6.238, 5.606, 21.211], [7.456, 7.987, 14.61], [3.653, 7.355, 22.31], [7.608, 9.11, 22.682], [3.73, 1.866, 18.629], [2.402, 3.858, 20.722], [1.34, 9.116, 19.065], [8.903, 7.356, 22.311], [10.052, 2.105, 22.732], [10.372, 0.356, 20.917], [9.845, 0.612, 17.549], [4.696, 0.392, 16.406], [4.799, 2.104, 22.735], [4.98, 7.698, 14.596], [1.74, -0.091, 16.782], [2.699, 0.137, 18.498], [7.609, 5.608, 22.684], [6.186, 7.612, 17.205], [9.035, 2.139, 19.269], [2.401, 7.356, 20.726], [0.988, 9.107, 21.207], [8.904, 0.356, 22.311], [10.168, 9.217, 15.35], [10.24, 2.012, 18.226], [9.352, 1.036, 11.715], [6.13, 9.058, 13.304], [0.164, 2.593, 15.029], [3.72, 1.726, 12.221], [6.315, 7.301, 15.506], [4.081, 3.781, 17.081], [1.541, 4.872, 13.364], [9.652, 5.166, 15.472], [1.025, 0.58, 14.723], [5.408, 8.747, 18.041], [5.366, 3.133, 12.422], [2.276, 3.766, 14.922], [3.737, 6.658, 16.641], [7.518, 1.468, 15.436], [5.327, 2.405, 15.106], [10.392, 6.95, 13.438]]}, "notes_on_the_results": {"known_limit": "Where our DFT code holds a lanthanide's 4f shell in the core, it uses pslibrary's PAW files with an added f projector. That projector was set by agreement with VASP, so a repeat in VASP isn't wholly independent. "}, "run_times": ["melt and quench of 2 cells with the learned potential PET-MAD, 64 runs (162 atoms): 2,083 to 5,245 s each on 4 vCPUs (AMD EPYC, Intel Xeon).", "r²SCAN relaxation in our DFT code, 128 runs (162 atoms): 116 to 1,040 s each on 16 vCPUs (AMD EPYC, Intel Xeon).", "HSE06 single point in our DFT code, 4 runs (162 atoms): 441 to 1,067 s each on 16 vCPUs (AMD EPYC, Intel Xeon)."]}